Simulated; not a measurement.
{"formula": "RhPt9In2", "space_group": "P4/mmm", "property": "Bader charges", "method": {"name": "r²SCAN, with Bader's analysis of the density", "program": "our DFT code", "known_error": "In our tests on over 100 crystals, our DFT code's and VASP's mean charges of an element differed by 0.01 e in the median, and by about 0.3 e at most, in perchlorates, where our DFT code's match a calculation with all the electrons."}, "notes": ["Sites are numbered by element in the order of the structure's list, and are given only where an element's atoms differ by 0.05 e or more.", "A Bader charge is not an oxidation state: in a salt it's usually smaller, and in an alloy it also counts how the atoms share the space.", "Our own script averages the atoms' charges, and gives any maximum of the density on a bond between two like atoms of a non-metal or metalloid to those atoms.", "Electrons between the atoms, as in an electride, count as an atom's unless the density has a maximum there.", "The values leave out spin–orbit coupling.", "The remaining notes are on the crystal's structure and ground state.", "The magnetic orders were compared without spin–orbit coupling, which is strong on Rh, and can change which is lowest.", "r²SCAN can give a metal moments that are too large, or that the real one lacks, and can choose the wrong order."], "values": {"mean_charges_e": {"Rh": 0.34, "Pt": -0.29, "In": 1.15}, "charges_of_unlike_sites_e": {"Pt1": -0.11, "Pt2": -0.38, "Pt3": -0.39, "Pt4": -0.25}, "mean_basin_volumes_Å3": {"Rh": 13.5, "Pt": 16.7, "In": 12.7}}, "structure": {"cell": {"a": 3.987, "c": 11.924}, "sites": [["Rh", "1a", 0, 0, 0], ["Pt", "1c", 0.5, 0.5, 0], ["Pt", "2e", 0, 0.5, 0.5], ["Pt", "2h", 0.5, 0.5, 0.3301], ["Pt", "4i", 0, 0.5, 0.1604], ["In", "2g", 0, 0, 0.331]], "relaxed_in": "r²SCAN", "starting_structure": "a calculated one from the Alexandria database"}, "ground_state": {"method": "r²SCAN", "program": "our DFT code", "energy_above_hull_meV_per_atom": 16, "magnetic_order": "ferromagnetic"}, "run_times": {"this_property": ["Our DFT code, r²SCAN single point with Bader charges (12 atoms, 648 k-points, spin-polarised): 35 s on 16 vCPUs (Intel Xeon)."]}}